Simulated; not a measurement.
{"formula": "Ta4Nb4Au", "space_group": "I4/mmm", "property": "relaxed structure and formation energy", "method": {"name": "r²SCAN", "program": "our DFT code", "known_error": "On alloys and other crystals with few anions or none in our tests, it missed measured formation enthalpies by 0.05 eV per atom and volumes by 1.5% on average. Its competing phases and elements may have used any of our builds. Put on one zero, their energies agreed within 0.13 meV per atom in nine of ten, but about one magnetic run in fifty ended in another state."}, "notes": ["A learned potential took the relaxation's first steps, and DFT finished it. No distortion of lower symmetry was looked for, except any that an order of spins or orbitals brings, so the crystal may be unstable against one.", "The values with spin–orbit coupling rest on a further run, with no atom moved. All the others leave it out. In our tests on six compounds, our DFT code and VASP differed by 0.01 eV per atom on average in the coupling's effect on the formation energy.", "The hull is built from a list of measured and predicted phases of these elements, in the same method. Most of those were relaxed by a learned potential and then loosely by DFT, which in a few left the potential's cell as it was.", "In our tests the cohesive energies of 22 transition metals missed by 0.4 eV per atom on average, and a compound carries its elements' errors in proportion.", "The states at the Fermi level are averaged over about 0.1 eV.", "The formation energy is relative to bcc Ta, bcc Nb and fcc Au.", "Our list of phases has no other structure of this formula, so none was compared."], "values": {"formation_energy_eV_per_atom": -0.073, "energy_above_hull_meV_per_atom": 3, "cohesive_energy_eV_per_atom": 6.85, "band_gap_eV": 0.0, "states_at_fermi_level_per_eV_per_atom": 0.78, "unenhanced_sommerfeld_coefficient_mJ_per_K2_per_mol_of_atoms": 1.83, "density_g_per_cm3": 13.33, "volume_Å3_per_atom": 17.89, "magnetic_order": "none", "formation_energy_with_spin_orbit_eV_per_atom": -0.087, "band_gap_with_spin_orbit_eV": 0.0, "states_at_fermi_level_with_spin_orbit_per_eV_per_atom": 0.78, "dimensions_of_bonding": 3, "is_polar": false, "nearest_neighbours_Å": {"Ta–Ta": 2.82, "Ta–Nb": 2.85, "Ta–Au": 2.87}, "neighbours": {"Ta": "6 Ta (2 at 2.82, 2 at 3.26 and 2 at 3.42 Å), 6 Nb (4 at 2.85 and 2 at 3.22 Å) and 2 Au at 2.87 Å", "Nb": "6 Ta (4 at 2.85 and 2 at 3.22 Å), 7 Nb (4 at 2.88, 1 at 3.27 and 2 at 3.42 Å) and 1 Au at 3.22 Å", "Au": "8 Ta at 2.87 Å and 4 Nb at 3.22 Å"}, "shortest_distances_of_other_pairs_Å": {"Au–Au": 3.42}, "lowest_mixture_of_other_formulas": [{"formula": "TaNb12Au3", "space_group": "Pmmm", "share_of_atoms": 0.593, "formation_energy_eV_per_atom": -0.121, "structure_is_by_analogy": true}, {"formula": "Ta", "space_group": "P-42_1m", "share_of_atoms": 0.407, "formation_energy_eV_per_atom": -0.01, "lies_below_the_elements_reference": true, "structure_is_from": "the Materials Project"}], "energy_above_that_mixture_meV_per_atom": 3}, "structure": {"cell": {"a": 9.701, "c": 3.421}, "sites": [["Ta", "8h", 0.3319, 0.3319, 0], ["Nb", "8i", 0.3315, 0, 0], ["Au", "2a", 0, 0, 0]], "relaxed_in": "r²SCAN", "before_relaxation": {"source": "a guess, made by putting other elements into another crystal's structure, and relaxing or resizing it with learned potentials", "space_group": "I4/mmm", "cell": {"a": 9.723, "c": 3.42}, "sites": [["Ta", "8h", 0.3328, 0.3328, 0], ["Nb", "8i", 0.3305, 0, 0], ["Au", "2a", 0, 0, 0]]}}, "notes_on_the_results": {"notes": ["The relaxed crystal is itself among the listed phases, one built by analogy with a form of Ta₄Nb₄Rh.", "No lower state came from starting with parallel or opposed spins."]}, "run_times": {"relaxation_and_ground_state": ["The learned potential PET-MAD, first guess at the structure, which DFT may not use (9 atoms): 14 s on 4 vCPUs (Intel Xeon).", "Our DFT code, r²SCAN single point, 10 runs: from 8 s (9 atoms, 192 k-points, light settings) to 33 s (18 atoms, 96 k-points, spin-polarised, light settings) on 4 vCPUs (AMD EPYC), summing to 3.1 min.", "Our DFT code, r²SCAN single point (18 atoms, 96 k-points, spin-polarised, light settings): 19 s on 16 vCPUs (AMD EPYC).", "Our DFT code, r²SCAN relaxation (9 atoms, 375 k-points, 6 steps): 12 s on 16 vCPUs (AMD EPYC).", "Our DFT code, r²SCAN single point with band energies (9 atoms, 375 k-points, bands at 134 k-points): 9 s on 16 vCPUs (AMD EPYC).", "Our DFT code, r²SCAN single point with density of states (9 atoms, 135 k-points, 1,080-point k-mesh for the density of states): 22 s on 4 vCPUs (AMD EPYC).", "Our DFT code, r²SCAN+SOC single point with density of states (9 atoms, 135 k-points, 1,080-point k-mesh for the density of states): 19 s on 16 vCPUs (AMD EPYC).", "Together these used 31 vCPU-minutes."]}}